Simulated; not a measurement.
{"formula": "AgZnGaTe3", "space_group": "Cm", "property": "point defect", "of": {"defect": "Sr on Ag's site"}, "method": {"name": "HSE06 supercell at one k-point, with the atoms held where r²SCAN+rVV10 left them after a search in PBEsol, and corrected for its size", "program": "VASP 6.6.1, with our DFT code for the band gap and the permittivities, and pydefect 0.10.1 for the correction", "known_error": "Twenty donors' levels were 0.13 eV from measured ones on average, but the eight deeper than 0.1 eV were 0.3 off and the worst 1.2."}, "notes": ["Charges from +1 to −1 were calculated, in a supercell of 48 atoms whose images lie 10.7 Å apart. There, at one mean-value k-point, away from Γ, VASP relaxed eleven defect structures with PBEsol, and then, with r²SCAN+rVV10, the best at each charge that the defect held. A relaxation stops, often at its first step in the second functional, once it is predicted to gain under 4 meV more in the first or 8 meV in the second, and that gain is counted. One that runs out of steps may have up to 50 meV left. The size correction (after Kumagai and Oba) uses a static permittivity of 10.5 to 11.2 by axis, from our DFT code's perturbation theory with r²SCAN. That functional gives this crystal a direct gap of only 0.53 eV, so the permittivity is a rough one, from a coarse k-mesh that avoids the points of high symmetry.", "Only the nearest neighbours are listed, so longer bonds may be left out.", "A shallow level's depth isn't the hybrid's own, since the model takes its mass and permittivity from the study in r²SCAN.", "The remaining notes are on the crystal's structure and ground state.", "r²SCAN+rVV10 puts Cu's and Ag's filled d levels too high, so such a compound's gap is typically 0.6 to 1.1 eV too narrow, and can close.", "With spin–orbit coupling a gap in r²SCAN+rVV10 is usually too narrow, so it needn't be nearer the real one than the gap without."], "structure": {"cell": {"a": 14.475, "b": 4.325, "c": 6.264, "beta": 115.54}, "sites": [["Ag", "2a", 0, 0, 0], ["Zn", "2a", 0.3327, 0, 0.3272], ["Ga", "2a", 0.6645, 0, 0.6748], ["Te", "2a", 0.1719, 0, 0.4286], ["Te", "2a", 0.4971, 0, 0.7254], ["Te", "2a", 0.8269, 0, 0.0819]], "relaxed_in": "r²SCAN+rVV10", "starting_structure": "a calculated one, made by putting other elements into a structure from the Materials Project or the Crystallography Open Database and relaxing it with the learned potential PET-OMat"}, "values": {"host_band_gap_eV": 0.98, "stable_charges": [1, 0], "transition_levels": [{"charges": "+1/0", "above_valence_band_eV": 0.96, "below_conduction_band_eV": 0.01, "kind": "shallow donor"}]}, "ground_state": {"method": "r²SCAN+rVV10", "program": "our DFT code", "energy_above_hull_meV_per_atom": 17, "magnetic_order": "none"}, "notes_on_the_results": {"notes": ["VASP then ran HSE06 on three of the defect's structures and on the perfect cell, with the atoms held. Those are the states that were stable in r²SCAN or might become so, and the hybrid hasn't tested any other charge. The valence-band top is the perfect cell's highest level, moved by r²SCAN's step from its k-point to the true top, and the gap of 1.0 eV is HSE06's by our DFT code. These values leave out spin–orbit coupling, which narrows the ground state's gap by 0.11 eV.", "As the Fermi level rises through the gap, the defect's charge goes from +1 to 0. (+1/0) is shallow: no deeper state of its electron was found, and a hydrogen-like model with a calculated band mass of 0.12 free-electron masses binds it by roughly 0.014 eV. No negative state was found to be stable in the gap (though the crossing (+1/−1) lies only 0.29 eV inside the conduction band).", "Counting from the valence-band top, the study from r²SCAN+rVV10's energies, in the same gap, has (+1/0) shallow, about 0.014 eV from the conduction-band bottom by a hydrogen-like model.", "At a charge of +1, it has 4 Te at 3.07 to 3.11 Å, where Ag had 4 Te at 2.76 Å."]}, "run_times": {"this_property": ["Our DFT code, r²SCAN single point, 2 runs (6 atoms): 7 s (48 k-points) and 25 s (192 k-points) on 4 vCPUs (Intel Xeon).", "Our DFT code, r²SCAN single point with band energies, 3 runs (6 atoms, 135 k-points): from 12 s (bands at 4 k-points) to 43 s (bands at 204 k-points) on 4 vCPUs (Intel Xeon 6975P-C), summing to 71 s.", "Our DFT code, HSE06 single point with band energies (6 atoms, 100 k-points, bands at 3 k-points): 87 s on 16 vCPUs (AMD EPYC).", "Our DFT code, HSE06 single point (6 atoms, 100 k-points): 37 s on 16 vCPUs (AMD EPYC 9R45).", "Our DFT code, r²SCAN DFPT permittivity and Born charges with their ground state (6 atoms, 48 k-points): 2.8 min on 4 vCPUs (AMD EPYC 9R45).", "Our DFT code, r²SCAN DFPT Γ-point phonons with their ground state (6 atoms, 48 k-points): 9.1 min on 4 vCPUs (AMD EPYC 9R45).", "pydefect, finite-size charge corrections, 20 runs: 1 to 2 s each on 4 vCPUs (AMD EPYC), summing to 39 s.", "Its runs, timed or not, include those on the perfect crystal, and the semilocal search for the defect's structures."]}}